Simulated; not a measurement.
{"fragment": "NH", "formula": "HN", "face": "Mo₃Si(110)", "about": "Part of a network of reactions for the thermal atomic layer deposition of Mo3Si on itself. The slab was cut from the crystal at rev-vdW-DF2's lattice (a = 4.891 Å), and is 6.7 Å thick, with its lowest 44% of atoms held and Si outermost. In rev-vdW-DF2 it had the lowest surface energy of 15 endings of 5 low-index faces that aren't polar, each in its smallest cell, at chemical potentials midway between those of the film's equilibria with its two neighbouring solids. In rev-vdW-DF2's tests of this slab with Cl, CO and an adatom, a finer k-mesh than the energies' moved an energy of adsorption by up to 0.008 eV (0.5%), a wider cell (where the site was the same) by 0.005 eV (0.3%), and more held layers by 0.05 eV (3.1%), where the percentages are of those energies' mean size.", "method": "Plane-wave PAW DFT. rev-vdW-DF2 made the structures and vibrations, from starts that learned potentials proposed, and r²SCAN+rVV10, optB88-vdW and RPBE are single points on those structures. optB88-vdW is close kin to rev-vdW-DF2, so their agreement shows little, and RPBE has no dispersion, so it binds large fragments too weakly. A star marks what is adsorbed. Each fragment is alone in its cell on a clean face, where a film that grows is crowded and rough. Energies are electronic, with no zero-point energy unless they say so. The slab is Mo48Si24, with its lowest 32 atoms held, in a cell of 1.35 nm² by 22.5 Å, with a dipole correction. Its k-mesh is 2×2 shifted for structures and 3×3 shifted for energies, which are extrapolated from a Gaussian smearing of 0.2 eV. Each energy had a search for lower electronic states. rev-vdW-DF2's also tested for a magnet, and the other methods have spin only where it found one. Free molecules and solids were relaxed in rev-vdW-DF2 too, in cells and meshes of their own, and each method has one cutoff for them and the slab. Atoms count as bonded within 1.22 times the sum of their covalent radii plus 0.1 Å, and hollows of different stacking aren't told apart. Wavenumbers are with the slab held still, so by the reduced mass the stretch of a bond to one of its atoms is too low, by up to about half where that atom is much the lighter.", "search": "The learned potential PET-MAD relaxed 32 starts, which were made by docking it at random sites. It then tried 16 changes to the lowest. Another learned potential relaxed 48 more starts. DFT relaxed 2 of the proposed structures.", "known_errors": ["Against 9 binding energies of H, O and small molecules on Ru, Rh and Ir, derived from measurements, the mean absolute error was 0.33 eV (29% of the mean size) in rev-vdW-DF2, 0.49 (43%) in r²SCAN+rVV10, 0.33 (29%) in optB88-vdW and 0.29 (25%) in RPBE. In rev-vdW-DF2, all of them were too strong. RPBE's error is mostly that of NH₃ and two alkanes, which it binds too weakly or not at all. In rev-vdW-DF2, 7 differences between them of over 0.2 eV (0.61 on average) were 25% off, and 100% had the right sign. So rev-vdW-DF2 missed our pass mark (0.2 eV and 25%, with differences under 50% off and 85% right in sign). Trends between faces are barely tested. No measured case had a halogen, a precursor or a large ligand, or was on Mo or a compound.", "A random 75 early fragments were searched again, about three times as hard and from another seed. In rev-vdW-DF2 that found a state over 0.1 eV lower (3% of a mean formation energy) in 6 of them, by at most 0.8 eV. The larger ones among them had had about 50 to 65 starts on PET-MAD, where later ones have 112."], "formation_energy_eV": {"reaction": "NH3(g) → NH* + H2(g)", "rev-vdW-DF2": -0.38, "r²SCAN+rVV10": -0.28, "optB88-vdW": -0.42, "RPBE": 0.12, "range": "0.54 eV, 180% of their mean size (0.14 eV without RPBE)", "signs": "differ, but only by RPBE's"}, "in_rev-vdW-DF2": {"bonded": "N to 2 Mo and 1 Si", "bonds_to_the_slab_Å": {"N1–Si(s)": [1.76], "N1–Mo(s)": [2.15, 2.25]}, "own_bonds_Å": {"N1–H2": 1.02}, "bader_charge_e": -1.21, "bader_charges_e": {"N1": -1.61, "H2": 0.4}, "work_function_eV": {"clean": 4.7, "with_it": 4.49}, "d_band_centre_of_the_bonded_atoms_when_clean_eV": -0.28, "largest_move_of_a_slab_atom_Å": 0.19, "wavenumbers_cm-1": "297 402 622 636 764 3437", "poses_and_their_eV_above_it_on_the_structures_mesh": [["N to 2 Mo and 1 Si", 0.0], ["N to 2 Mo and 1 Si", 0.05]], "structure_Å": "N1 0.00 0.00 0.91; H2 -0.02 -0.17 1.92; Mo(s) -1.54 -0.80 -0.52; Mo(s) 1.44 -0.62 -0.56; Si(s) -0.16 1.51 0.04"}, "run_times": ["a search for a fragment's poses with the learned potential PET-MAD (74 atoms): 86 s on 16 vCPUs (AMD EPYC).", "relaxations with a learned potential, and not DFT (74 atoms): 4 s on one shared H100.", "rev-vdW-DF2 relaxation of a slab, 3 runs (72 to 74 atoms): 31 to 64 s each on 16 vCPUs (AMD EPYC).", "rev-vdW-DF2 single point on a slab, with a search for lower electronic states, 3 runs (72 to 74 atoms): 19 to 259 s each on 16 vCPUs (AMD EPYC).", "r²SCAN+rVV10 single point on a slab, with a search for lower electronic states, 2 runs (72 to 74 atoms): 95 to 216 s each on 16 vCPUs (AMD EPYC).", "optB88-vdW single point on a slab, with a search for lower electronic states, 2 runs (72 to 74 atoms): 30 to 37 s each on 16 vCPUs (AMD EPYC).", "RPBE single point on a slab, with a search for lower electronic states, 2 runs (72 to 74 atoms): 39 to 63 s each on 16 vCPUs (AMD EPYC).", "rev-vdW-DF2 force constants of an adsorbate by finite differences in the DFT code (74 atoms): 189 s on 16 vCPUs (AMD EPYC)."]}